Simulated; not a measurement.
{"series": "Core levels of the products of the adsorption of CH2 on α-Al₂O₃(0001)", "what_changes": "how the surface is ended", "about": "These values are gathered from the members' own records, and the series may have further members that aren't given here. A pair of members is compared in the methods that have both. The methods disagree on it if two put it in opposite orders, each by more than any stated margin, and it's otherwise too close to tell if one is within that margin. Signs are counted likewise. A percentage is null where the mean size is within the margin. Agreement between methods doesn't show that they're right.", "quantities": [{"quantity": "C 1s binding energy from the clean face's vacuum level, in eV", "methods_and_checks": ["Plane-wave PAW DFT in VASP 6.6.1, as the difference of total energies with and without a core hole, corrected on a surface for the hole's periodic images. Each functional takes the same structure, which r²SCAN+rVV10 in our DFT code relaxed, mostly from a learned potential's proposal. Each element's binding energies are tied to one measured line, so the functionals' agreement on their size shows little, and it's their changes between members that test them. The runs have a frozen core, and on our test molecules r²SCAN's 2p shifts of Al, Si, P and S were on average 6 to 7% larger than all-electron PySCF's, by up to 0.6 eV, and some metals' were off by as large a share or more. A small shift whose initial- and final-state parts nearly cancel can be off by a larger one. A member with unlike atoms of an element gives the sort that its note names. Unless the quantity names an element, that atom can be of another element from one member to the next, as the one that binds comes first. Outside metals each face has its own zero, its vacuum level, so a change of binding energy between faces includes that of their potentials, and spectra wouldn't show it as it stands. Members can differ in their site and coverage, and their own records have the known errors."], "members": [{"member": "fluorinated α-Al₂O₃(0001), with 15.3 bridging F per nm²", "note": "1s of C in CH2, bonded to 2 H, and to F and Al of the surface; its sort is unchecked against measurements", "r²SCAN": 291.79, "HSE06": 291.87, "PBEsol": 291.81}, {"member": "hydroxylated α-Al₂O₃(0001), with 15.3 bridging OH per nm²", "note": "1s of C in CH3, bonded to 3 H, and to O of the surface", "r²SCAN": 290.3, "HSE06": 290.3, "PBEsol": 290.22}], "agreement": {"margin": 0.1, "all methods": {"on_each_member's_sign": {"agree": 2, "disagree": 0}, "on_each_pair's_order": {"agree": 1, "disagree": 0}}, "HSE06 against r²SCAN": {"on_each_member's_sign": {"agree": 2, "disagree": 0}, "on_each_pair's_order": {"agree": 1, "disagree": 0}, "mean_difference": 0.04, "mean_absolute_difference_as_percent_of_the_mean_size": 0.0, "mean_absolute_difference_in_changes_between_members_as_percent_of_their_mean_size": 5.4}, "PBEsol against r²SCAN": {"on_each_member's_sign": {"agree": 2, "disagree": 0}, "on_each_pair's_order": {"agree": 1, "disagree": 0}, "mean_difference": -0.03, "mean_absolute_difference_as_percent_of_the_mean_size": 0.0, "mean_absolute_difference_in_changes_between_members_as_percent_of_their_mean_size": 6.7}}}, {"quantity": "shift from the substrate's own line, of a surface atom that the species has changed, in eV", "methods_and_checks": ["Plane-wave PAW DFT in VASP 6.6.1, as the difference of total energies with and without a core hole, corrected on a surface for the hole's periodic images. Each functional takes the same structure, which r²SCAN+rVV10 in our DFT code relaxed, mostly from a learned potential's proposal. Each element's binding energies are tied to one measured line, so the functionals' agreement on their size shows little, and it's their changes between members that test them. The runs have a frozen core, and on our test molecules r²SCAN's 2p shifts of Al, Si, P and S were on average 6 to 7% larger than all-electron PySCF's, by up to 0.6 eV, and some metals' were off by as large a share or more. A small shift whose initial- and final-state parts nearly cancel can be off by a larger one. A member with unlike atoms of an element gives the sort that its note names. Unless the quantity names an element, that atom can be of another element from one member to the next, as the one that binds comes first. Outside metals each face has its own zero, its vacuum level, so a change of binding energy between faces includes that of their potentials, and spectra wouldn't show it as it stands. Members can differ in their site and coverage, and their own records have the known errors."], "members": [{"member": "fluorinated α-Al₂O₃(0001), with 15.3 bridging F per nm²", "note": "2p3/2 of surface Al bonded to 2 F and 3 O, and to C of the species; its sort is unchecked against measurements", "r²SCAN": -0.13, "HSE06": -0.13, "PBEsol": -0.12}, {"member": "hydroxylated α-Al₂O₃(0001), with 15.3 bridging OH per nm²", "note": "1s of surface O bonded to 2 Al, and to C of the species", "r²SCAN": 1.34, "HSE06": 1.35, "PBEsol": 1.34}], "agreement": {"margin": 0.1, "all methods": {"on_each_member's_sign": {"agree": 2, "disagree": 0}, "on_each_pair's_order": {"agree": 1, "disagree": 0}}, "HSE06 against r²SCAN": {"on_each_member's_sign": {"agree": 2, "disagree": 0}, "on_each_pair's_order": {"agree": 1, "disagree": 0}, "mean_difference": 0.005, "mean_absolute_difference_as_percent_of_the_mean_size": 0.7, "mean_absolute_difference_in_changes_between_members_as_percent_of_their_mean_size": 0.7}, "PBEsol against r²SCAN": {"on_each_member's_sign": {"agree": 2, "disagree": 0}, "on_each_pair's_order": {"agree": 1, "disagree": 0}, "mean_difference": 0.005, "mean_absolute_difference_as_percent_of_the_mean_size": 0.7, "mean_absolute_difference_in_changes_between_members_as_percent_of_their_mean_size": 0.7}}}]}